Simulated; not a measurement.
{"formula": "NH4NaPO3F·H2O", "space_group": "Pc", "property": "band gap under pressure", "method": {"name": "r²SCAN+rVV10, from cells of slightly less and more volume with the shape and atoms relaxed, at 0 K", "program": "dft", "known_error": "In our tests of r²SCAN on nine mostly stiff crystals without moments, the gap's dE/d ln V was on average 1.0 eV from the measured one and its dE/dP 7 meV per GPa, though a soft crystal's error per GPa can be many times that."}, "notes": ["Its molecules, chains or layers are only weakly bound to one another, so the modulus, and any slope per GPa, is rough.", "The remaining notes are on the crystal's structure and ground state.", "The gap in r²SCAN+rVV10 is typically 20 to 30% too narrow, by our tests."], "values": {"gap_slope_with_pressure_meV_per_GPa": 130, "gap_slope_with_log_volume_eV": -4.65, "least_direct_gap_slope_with_log_volume_eV": -4.65, "hydrostatic_bulk_modulus_GPa": 35.8}, "structure": {"cell": {"a": 4.842, "b": 8.878, "c": 7.623, "beta": 128.04}, "sites": [["Na", "2a", 0, 0.0394, 0], ["P", "2a", 0.3959, 0.2195, 0.5108], ["O", "2a", 0.067, 0.1735, 0.2853], ["O", "2a", 0.3378, 0.2222, 0.9889], ["O", "2a", 0.4387, 0.3883, 0.5517], ["O", "2a", 0.471, 0.128, 0.7024], ["N", "2a", 0.8935, 0.4476, 0.0109], ["H", "2a", -0.0213, 0.3527, 0.1092], ["H", "2a", 0.1039, 0.494, 0.5415], ["H", "2a", 0.3513, 0.1976, 0.8692], ["H", "2a", 0.5797, 0.2092, 0.1217], ["H", "2a", 0.7329, 0.4155, 0.8447], ["H", "2a", 0.7461, 0.4863, 0.5376], ["F", "2a", 0.7088, 0.1771, 0.5]], "relaxed_in": "r²SCAN+rVV10", "starting_structure": "a measured one from the Crystallography Open Database"}, "ground_state": {"method": "r²SCAN+rVV10", "program": "dft", "energy_above_hull_meV_per_atom": 18, "band_gap_eV": 5.62, "magnetic_order": "none"}, "notes_on_the_results": {"notes": ["With 2% less and more volume (steps of 0.02 in ln V), and the shape and atoms relaxed, the pressure changes by +0.75 and −0.68 GPa, which is a bulk modulus of 35.8 GPa. Each 1% of volume changes a by 0.33%, b by 0.39% and c by 0.37%, and the angles too.", "The r²SCAN+rVV10 gap changes by +94 meV when squeezed and by −93 meV when stretched, so dE/d ln V is −4.65 eV and dE/dP is 130.0 meV per GPa.", "The gap stays direct, so the least direct gap has nearly the same slope."]}, "run_times": {"this_property": ["r²SCAN+rVV10 relaxation in a fixed cell, 7 runs (28 atoms, 144 k-points): from 23 s (2 steps) to 51 s (7 steps) on 16 vCPUs (AMD EPYC), summing to 4.1 min.", "r²SCAN+rVV10 single point with band energies, 3 runs (28 atoms, 36 k-points, bands at 50 k-points): 7 to 15 s each on 16 vCPUs (AMD EPYC), summing to 35 s.", "Together these used 75 vCPU-minutes."]}}